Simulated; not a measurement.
{"formula": "Ca2Sc2Sb2P", "space_group": "I4/mmm", "property": "Bader charges", "method": {"name": "r²SCAN+rVV10, with Bader's analysis of the density", "program": "our DFT code", "known_error": "In our tests on over 100 crystals, our DFT code's and VASP's mean charges of an element differed by 0.01 e in the median, and by about 0.3 e at most, in perchlorates, where our DFT code's match a calculation with all the electrons."}, "notes": ["A Bader charge is not an oxidation state: in a salt it's usually smaller, and in an alloy it also counts how the atoms share the space.", "Our own script averages the atoms' charges, and gives any maximum of the density on a bond between two like atoms of a non-metal or metalloid to those atoms.", "Electrons between the atoms, as in an electride, count as an atom's unless the density has a maximum there.", "The values leave out spin–orbit coupling."], "structure": {"cell": {"a": 4.862, "c": 16.007}, "sites": [["Ca", "4e", 0, 0, 0.1732], ["Sc", "4c", 0, 0.5, 0], ["Sb", "4e", 0, 0, 0.3704], ["P", "2a", 0, 0, 0]], "relaxed_in": "r²SCAN+rVV10", "starting_structure": "a calculated one from the Alexandria database"}, "values": {"mean_charges_e": {"Ca": 1.42, "Sc": 1.55, "Sb": -1.93, "P": -2.07}, "mean_basin_volumes_Å3": {"Ca": 16.2, "Sc": 12.0, "Sb": 52.6, "P": 27.3}}, "ground_state": {"method": "r²SCAN+rVV10", "program": "our DFT code", "energy_above_hull_meV_per_atom": 98, "magnetic_order": "none"}, "run_times": {"this_property": ["Our DFT code, r²SCAN+rVV10 single point with Bader charges (7 atoms, 512 k-points): 26 s on 4 vCPUs (AMD EPYC)."]}}